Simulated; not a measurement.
{"material": "amorphous Ge₁₃Se₄₇Te₃₀S₁₀", "family": "selector and phase-change alloys", "design": {"base": "Se", "second": "Ge", "second_percent": 13, "third": "S", "third_percent": 10, "fourth": "Te", "fourth_percent": 30}, "nominal_atomic_percent": {"Ge": 13.0, "S": 10.0, "Se": 47.0, "Te": 30.0}, "method": "One cell of this glass, which learned potentials quenched from the melt and DFT then relaxed. One cell's values scatter about the glass's. The melts were cooled under a load, which was chosen to bring six trial glasses near their measured densities. So fast a quench leaves more disorder than a real glass has, and the composition may really crystallise or unmix. The cells were relaxed in r²SCAN+rVV10 at one k-point, without spin, first by VASP and then more tightly by our DFT code, which moved this cell's atoms by up to 0.25 Å. The density, the neighbours, the spectrum and HSE06's levels are our DFT code's, of the cells as it left them. The moduli, the formation energy and any dielectric constant are VASP's, of the cells as VASP had left them. A cell counts as relaxed if no force is over 0.15 eV/Å. A learned potential proposes how the ions follow a strain or a field, and directions in which it slides are pinned. That can leave one cell's modulus a fifth too high. The moduli are Voigt's averages, an upper bound. Neighbours are counted within 0.4 Å of the sum of their covalent radii but not across four-membered rings, and their means are over the atoms. The mean bond length averages each kind of bond's median. The formation energy is from the elements' crystals and molecules, whose runs had their own cutoff and k-meshes, with no correction. The electrons' responses are plain r²SCAN's. The spectrum is our DFT code's, of independent electrons on a 2×2×2 mesh, with the empty bands raised by HSE06's shift. Tauc's line is fitted where α is 100,000 to 400,000 per cm. The index is at 1550 nm, from that spectrum alone. The index leaves out the defects' absorption, below the Tauc gap or under 0.25 eV in r²SCAN. From that cut up to the foot of the range of Tauc's fit, or to 0.2 eV above the cut if that is higher, ε₂ is capped by a curve of Tauc's form, (1 − cut/E)², which is scaled to meet the spectrum there, so that ε₂ falls to zero with no step. That shape is a choice. The cut, and the share of ε₂ that the cap keeps, are the whole glass's. A nearly gapless cell's index can be a fifth from the others'.", "check_against_measurements": {"summary": "Against measurements on chalcogenide films and glasses, this method's mean error, and its root-mean-square error in a change, were: density 3% low and 4% (32 cases, and 1 with no value); Young's modulus 14% low and 20% (32 cases); index 7% high and 11% (18 cases); dielectric constant κ 4% high and 24% (8 cases, and 2 with no value); Tauc gap 22% low and 29% (27 cases). Over amorphous materials of all sorts, they were 1% high and 2% for 50 bond lengths, and 1% high and 13% for 53 coordination numbers. Between like materials the Tauc gap did no better than predicting no change. There were too few cases to judge dielectric constant κ. No formation energy or thermal conductivity was compared. The check didn't have the cap on the spectrum, or our DFT code's relaxation, spectra and levels, so the errors with those are untested.", "properties": {"density": {"bar": "met", "least_change_taken_as_resolved": "10%"}, "Young's modulus": {"bar": "missed, with an error in a change of 20%, against a bar of 13% and 44% for predicting no change", "least_change_taken_as_resolved": "22%"}, "refractive index": {"bar": "missed, with an error in a change of 11%, against a bar of 3.5% and 22% for predicting no change", "least_change_taken_as_resolved": "13%"}, "mean bond length": {"bar": "missed, with an error in a change of 2.7% among films, against a bar of 2% and 22% for predicting no change", "least_change_taken_as_resolved": "4%"}, "mean coordination number": {"bar": "missed, with an error in a change of 13% (15% among films), against a bar of 10% and 69% for predicting no change", "least_change_taken_as_resolved": "17%"}}, "failed": {"Tauc gap, between like materials": "an error in a change of 29%, against a bar of 9% and 24% for predicting no change"}}, "atoms_in_the_cell": {"Ge": 13, "S": 10, "Se": 47, "Te": 30}, "density_g_per_cm3": 4.63, "youngs_modulus_gpa": null, "mean_coordination": 2.34, "mean_bond_length_angstrom": 2.483, "formation_energy_ev_per_atom": -0.027, "static_dielectric_constant": 15.606, "refractive_index": 3.139, "tauc_gap_ev": 0.993, "bulk_modulus_gpa": null, "shear_modulus_gpa": null, "electronic_dielectric_constant": 9.638, "hse06_gap_between_levels_at_gamma_ev": 1.132, "failures": [], "structure_from_the_learned_potential": {"cubic_cell_side_angstrom": 14.622, "positions_angstrom": {"Ge": [[8.904, 11.577, 5.406], [11.465, 10.558, 3.208], [12.705, 5.485, 9.102], [5.452, 12.33, 0.445], [8.276, 3.621, 0.907], [5.08, 0.895, 8.884], [3.798, 2.669, 3.07], [2.339, 5.11, 1.251], [5.662, 14.131, 12.065], [2.806, 7.914, 2.567], [7.291, 8.595, 10.789], [5.768, 9.872, 2.167], [8.524, 8.535, 3.703]], "S": [[11.732, 10.157, 1.009], [6.174, 12.057, 2.54], [6.268, 4.573, 1.385], [7.971, 6.402, 3.775], [9.727, 0.468, 11.219], [13.152, 7.253, 7.743], [10.018, 3.129, 9.175], [10.731, 8.61, 4.054], [7.772, 9.013, 1.647], [3.183, 3.079, 0.946]], "Se": [[7.718, 13.487, 6.1], [13.883, 6.284, 5.88], [3.791, 14.034, 0.293], [12.041, 5.317, 4.829], [13.304, 11.362, 4.404], [5.888, 1.87, 12.295], [4.583, 12.085, 5.476], [13.897, 3.581, 8.256], [9.71, 3.462, 2.808], [4.618, 8.687, 3.872], [12.641, 0.976, 14.036], [5.107, 9.377, 11.312], [7.134, 12.891, 13.467], [1.108, 9.587, 2.306], [5.602, 4.232, 3.491], [8.026, 8.943, 8.609], [3.106, 0.395, 7.616], [4.212, 2.256, 10.66], [3.549, 5.863, 11.696], [9.203, 5.227, 14.006], [3.451, 13.403, 12.651], [3.693, 6.962, 0.559], [12.436, 6.16, 1.593], [10.309, 5.263, 8.874], [11.856, 9.284, 10.061], [6.076, 13.545, 9.809], [8.782, 9.636, 12.385], [9.712, 12.154, 3.264], [0.516, 4.945, 14.399], [4.659, 10.113, 0.078], [14.472, 10.259, 13.018], [13.237, 5.842, 11.355], [1.353, 4.277, 9.107], [4.637, 0.45, 3.299], [14.204, 7.063, 0.069], [11.876, 12.428, 10.25], [1.833, 5.924, 3.448], [6.529, 1.869, 7.334], [10.665, 10.766, 6.877], [2.391, 11.58, 2.446], [7.336, 6.192, 10.816], [1.624, 14.501, 9.372], [1.845, 2.629, 4.414], [4.058, 11.338, 7.594], [2.987, 9.256, 7.257], [7.331, 9.788, 5.322], [8.512, 1.718, 14.17]], "Te": [[13.985, 11.398, 7.894], [0.768, 9.849, 5.958], [10.285, 7.089, 0.781], [0.532, 0.734, 3.01], [14.252, 12.82, 1.036], [4.68, 3.819, 6.809], [8.696, 1.418, 4.077], [12.109, 2.708, 5.275], [2.46, 5.859, 7.388], [11.666, 12.465, 0.193], [10.793, 8.072, 12.079], [3.858, 7.644, 9.819], [6.284, 6.075, 7.306], [14.536, 9.023, 10.787], [11.852, 0.324, 9.768], [1.224, 11.958, 9.85], [9.608, 11.132, 9.152], [6.919, 0.707, 2.09], [11.528, 14.175, 5.764], [12.689, 1.972, 2.603], [9.605, 14.514, 7.783], [0.299, 0.076, 13.356], [2.269, 12.893, 4.643], [0.821, 2.526, 11.853], [1.706, 8.412, 13.01], [9.519, 2.802, 11.687], [13.794, 14.505, 7.265], [8.642, 5.662, 5.984], [5.911, 5.785, 12.819], [12.825, 3.276, 12.399]]}}, "structure_relaxed_by_dft": {"cubic_cell_side_angstrom": 14.671, "positions_angstrom": {"Ge": [[9.037, 11.66, 5.366], [11.58, 10.578, 3.214], [12.776, 5.668, 8.794], [5.503, 12.225, 0.385], [8.268, 3.694, 0.984], [5.158, 0.976, 8.947], [3.981, 2.587, 3.269], [2.268, 4.846, 1.368], [5.765, 14.261, 12.132], [2.777, 7.76, 2.621], [7.045, 8.923, 10.783], [5.846, 9.757, 2.101], [8.653, 8.548, 3.696]], "S": [[12.18, 10.118, 1.092], [6.194, 11.943, 2.497], [6.247, 4.565, 1.431], [8.194, 6.416, 3.865], [9.82, 0.32, 11.698], [12.961, 7.395, 7.367], [10.467, 2.882, 9.318], [10.884, 8.651, 4.083], [7.884, 8.92, 1.621], [3.17, 2.83, 1.191]], "Se": [[7.851, 13.558, 6.076], [13.723, 6.454, 5.518], [3.81, 13.898, 0.301], [11.818, 5.407, 4.689], [13.48, 11.64, 4.28], [6.05, 1.959, 12.356], [4.507, 12.114, 5.561], [14.256, 3.92, 8.045], [9.708, 3.54, 2.849], [4.651, 8.596, 3.817], [13.049, 0.908, 0.049], [4.885, 9.819, 11.127], [7.191, 12.941, 13.51], [1.015, 9.325, 2.446], [5.674, 4.245, 3.611], [7.606, 9.311, 8.52], [3.124, 0.484, 7.781], [4.378, 2.37, 10.71], [3.597, 5.315, 12.155], [9.099, 5.34, 14.083], [3.513, 13.617, 12.647], [3.643, 6.713, 0.649], [12.552, 6.206, 1.449], [10.447, 5.063, 9.075], [11.354, 8.961, 9.619], [6.141, 13.663, 9.864], [8.715, 9.963, 12.23], [9.913, 12.243, 3.219], [0.511, 4.471, 14.504], [4.897, 9.956, 14.593], [0.242, 9.907, 11.606], [13.311, 6.526, 10.94], [1.564, 4.804, 8.991], [4.829, 0.391, 3.461], [14.294, 6.631, 14.466], [11.848, 12.267, 10.774], [1.801, 5.771, 3.516], [6.541, 1.895, 7.273], [10.731, 10.719, 6.841], [2.265, 11.33, 2.181], [7.137, 6.535, 10.802], [1.616, 0.064, 9.552], [2.16, 2.631, 4.823], [3.457, 11.77, 7.636], [2.792, 9.521, 7.41], [7.429, 9.91, 5.189], [8.542, 1.768, 14.3]], "Te": [[13.781, 11.447, 8.448], [14.66, 10.172, 6.009], [10.412, 7.186, 0.612], [0.553, 0.886, 3.753], [14.24, 13.488, 1.041], [4.849, 3.887, 6.811], [8.804, 1.389, 4.081], [11.872, 2.927, 5.6], [2.609, 6.223, 7.125], [11.915, 12.276, 0.092], [10.736, 8.367, 12.101], [3.988, 8.103, 9.295], [6.471, 6.114, 7.343], [0.914, 7.83, 10.331], [11.807, 0.017, 10.134], [1.278, 12.135, 10.204], [9.673, 10.893, 9.222], [7.019, 0.619, 2.153], [11.503, 14.356, 6.069], [12.95, 2.248, 3.098], [9.57, 14.334, 8.096], [0.226, 0.737, 12.942], [2.345, 12.668, 4.316], [13.932, 2.92, 11.456], [2.231, 7.399, 12.827], [9.559, 2.705, 11.818], [13.785, 14.215, 7.598], [8.847, 5.755, 6.118], [6.0, 5.826, 12.943], [11.96, 3.684, 13.117]]}}, "structure_as_vasp_had_left_it": {"cubic_cell_side_angstrom": 14.663, "positions_angstrom": {"Ge": [[9.088, 11.628, 5.359], [11.618, 10.463, 3.24], [12.652, 5.747, 8.85], [5.501, 12.273, 0.379], [8.264, 3.651, 0.952], [5.167, 1.005, 8.9], [3.925, 2.58, 3.217], [2.238, 4.902, 1.364], [5.771, 14.273, 12.088], [2.771, 7.82, 2.638], [7.052, 8.909, 10.782], [5.828, 9.796, 2.105], [8.607, 8.515, 3.689]], "S": [[12.24, 10.01, 1.115], [6.239, 11.979, 2.48], [6.232, 4.522, 1.393], [8.111, 6.385, 3.868], [9.869, 0.252, 11.659], [12.705, 7.433, 7.358], [10.468, 2.875, 9.281], [10.837, 8.556, 4.089], [7.841, 8.899, 1.61], [3.124, 2.879, 1.137]], "Se": [[7.905, 13.542, 6.042], [13.6, 6.517, 5.559], [3.829, 13.975, 0.277], [11.771, 5.378, 4.669], [13.453, 11.522, 4.398], [6.076, 1.98, 12.316], [4.584, 12.177, 5.604], [14.139, 4.011, 8.091], [9.677, 3.52, 2.843], [4.65, 8.639, 3.839], [12.988, 0.85, 0.028], [4.885, 9.817, 11.11], [7.184, 12.927, 13.458], [1.044, 9.434, 2.462], [5.641, 4.218, 3.57], [7.658, 9.26, 8.527], [3.115, 0.528, 7.757], [4.412, 2.413, 10.67], [3.561, 5.332, 12.201], [9.109, 5.29, 14.043], [3.515, 13.648, 12.614], [3.641, 6.762, 0.667], [12.52, 6.209, 1.468], [10.35, 5.061, 9.147], [11.416, 8.994, 9.722], [6.163, 13.688, 9.818], [8.684, 9.954, 12.265], [9.997, 12.18, 3.21], [0.479, 4.549, 14.488], [4.825, 10.014, 14.612], [0.24, 9.94, 11.687], [13.26, 6.564, 11.001], [1.478, 4.875, 9.011], [4.767, 0.372, 3.372], [14.249, 6.708, 14.494], [11.915, 12.232, 10.677], [1.762, 5.83, 3.515], [6.522, 1.91, 7.194], [10.763, 10.692, 6.857], [2.295, 11.458, 2.308], [7.108, 6.519, 10.803], [1.646, 0.035, 9.539], [2.084, 2.623, 4.747], [3.645, 11.737, 7.701], [2.955, 9.5, 7.358], [7.434, 9.916, 5.188], [8.569, 1.714, 14.276]], "Te": [[13.878, 11.39, 8.371], [0.208, 10.071, 6.02], [10.352, 7.143, 0.638], [0.504, 0.852, 3.642], [14.198, 13.44, 1.063], [4.792, 3.882, 6.774], [8.797, 1.328, 4.038], [11.886, 2.893, 5.56], [2.562, 6.228, 7.115], [11.908, 12.146, 0.094], [10.697, 8.339, 12.168], [3.963, 8.079, 9.336], [6.41, 6.107, 7.34], [0.876, 7.867, 10.377], [11.873, 0.006, 10.081], [1.308, 12.073, 10.214], [9.703, 10.889, 9.23], [6.992, 0.626, 2.096], [11.577, 14.338, 6.039], [12.882, 2.232, 3.008], [9.636, 14.332, 8.059], [0.246, 0.657, 12.988], [2.355, 12.749, 4.478], [14.004, 2.828, 11.43], [2.228, 7.454, 12.861], [9.588, 2.63, 11.776], [13.859, 14.258, 7.586], [8.787, 5.725, 6.112], [5.983, 5.818, 12.954], [12.007, 3.609, 13.065]]}}, "notes_on_the_results": {"why_null": "Values of youngs_modulus_gpa, bulk_modulus_gpa and shear_modulus_gpa that aren't known to be sound are left out."}, "run_times": ["melt and quench on a learned NEP in LAMMPS, and an anneal on PET-MAD-S 1.6, 6 runs (100 atoms): 825 to 978 s each on 4 vCPUs (AMD EPYC).", "r²SCAN+rVV10 relaxation in our DFT code, 6 runs (100 atoms): 123 to 389 s each on 8 vCPUs (AMD EPYC, Intel Xeon).", "r²SCAN optical spectrum and HSE06 levels in our DFT code, 6 runs (100 atoms): 129 to 271 s each on 16 vCPUs (AMD EPYC, Intel Xeon)."]}